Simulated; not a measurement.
{"material": "R-3m PtCoO₂(11-20) on Fm-3m TaC(100)", "family": "joints between two conductors", "design": {"substrate": "TaC", "film": "PtCoO2", "fit": 1}, "method": "One abrupt interface between two stoichiometric slabs in vacuum, at 0 K, with the film strained to the substrate. Indices are on the axes of each space group's standard setting. Each crystal was relaxed beforehand in r²SCAN+rVV10 in VASP. The learned potential PET-MAD ranked its faces and endings, and with D3 chose the arrangement, and but for magnetic metals and some other magnets set the film's thinning and inner displacements and each slab's far face, which DFT holds as they are. r²SCAN+rVV10 in our DFT code (PAW, 480 eV, dipole correction) relaxed up to 6 Å on each side of the interface, and the same atoms of each slab alone, for up to three pairs of endings. The values are those of the pair with the highest work of separation less the cost of its two cuts, which is the potential's less what the bare slabs gain in DFT.", "check_against_measurements": {"summary": "The works were compared with published values for 30 pairs. The 6 pairs of solid elements, whose values rest on estimated surface energies, were 0.27 J/m² off (root mean square), but the 24 of a metal on a carbide, nitride or boride, mostly measured as liquid drops and then raised by 28% (the median by which the solid metals' calculated surface energies exceed their liquids' measured surface tensions), were 1.3 J/m² too high on average, and their differences hardly beat predicting none (1.15 against 1.26 J/m²). The work functions of 41 faces, nearly all of elements, were 0.31 eV off, and 0.11 eV too low on average. Works between other compounds, and the distance, are unchecked. About a fifth of the library was added after this comparison: most of its magnets, ordered alloys and semimetals, every crystal of over 24 atoms, and those with Pr, Nd or a noble gas.", "properties": {"work of separation": {"bar": "missed, with an error in a change of 1.18 J/m², against a bar of 0.45 and 1.44 for predicting no change", "least_change_taken_as_resolved": "1.45 J/m²"}, "contact potential": {"bar": "missed, with an error in a change of 0.41 eV, against a bar of 0.30 and 0.82 for predicting no change", "least_change_taken_as_resolved": "0.45 eV"}}}, "warnings": ["Nothing tests how far the two crystals would react in time, or whether this interface could be grown. Other faces, endings or oxygen contents can give very different values."], "substrate": {"formula": "TaC", "space_group": "Fm-3m", "lattice_lengths_A": [4.455, 4.455, 4.455], "face": "(100)", "cells_in_the_ending": 1, "outer_planes_before_relaxing": "TaC, TaC at 2.2 Å", "on_the_relaxed_bare_face": "each element's outermost atom lies at a depth of 0.0 Å for C and 0.2 Å for Ta", "bare_work_function_eV": 3.65}, "film": {"formula": "PtCoO2", "space_group": "R-3m", "lattice_lengths_A": [2.815, 2.815, 17.819], "face": "(11-20)", "cells_in_the_ending": 1, "outer_planes_before_relaxing": "PtCoO₂, PtCoO₂ at 1.4 Å, PtCoO₂ at 2.8 Å", "on_the_relaxed_bare_face": "each element's outermost atom lies at a depth of 0.0 Å for O, 0.1 Å for Co and 0.2 Å for Pt", "note": "The lattice lengths are the unstrained crystal's, and the bare levels the strained film's.", "bare_work_function_eV": 4.91}, "fit": "2 cells of PtCoO₂(11-20) on 6 of TaC(100), with [1-10-1] along [011], in 59.5 Å² and 144 atoms; the film is strained by +4.3% and −1.5% in the plane and −0.8% along its normal", "values": {"work_of_separation_J_per_m2": 2.26, "shortest_distance_across_A": 2.15, "contact_potential_eV": 1.26}, "standard_errors": {}, "definitions": {"work_of_separation_J_per_m2": "The energy to part the interface into two relaxed slabs, with the film still strained.", "shortest_distance_across_A": "The shortest distance between an atom of the substrate and one of the film.", "contact_potential_eV": "The film's work function less the substrate's, on the bare faces that join."}, "search": ["the learned potential PET-MAD, with D3's dispersion, relaxed 32 placings, and has a work of separation of 2.17 J/m² for this one", "TaC ends, before relaxing and in one cell of its face, in TaC, TaC at 2.2 Å", "PtCoO₂ ends, before relaxing and in one cell of its face, in PtCoO₂, PtCoO₂ at 1.4 Å, PtCoO₂ at 2.8 Å"], "other_endings": [], "bonding": "shortest distance across 2.15 Å (Co–C, the film's atom first); contacts within 1.17 times their covalent radii and 0.7 Å of both atoms' shortest: Co–C 3.4 per nm² at 2.15 Å, O–Ta 6.7 per nm² at 2.15–2.19 Å, Pt–C 1.7 per nm² at 2.15 Å, Co–Ta 6.7 per nm² at 2.44–2.75 Å, Pt–Ta 1.7 per nm² at 2.55 Å", "structure": {"cell_A": [[-6.301, 0.0, 0.0], [-3.15, -9.451, 0.0], [0.0, 0.0, 38.4]], "symbols": "Ta C Ta C Ta C Ta C Ta C Ta C Ta C Ta C Ta C Ta C Ta C Ta C Ta C Ta C Ta C Ta C Ta C Ta C Ta C Ta C Ta C Ta C Ta C Ta C Ta C Ta C Ta C Ta C Ta C Ta C Ta C Ta C Ta C Ta C Ta C Ta C Co Pt O O Co Pt O O Co Pt O O Co Pt O O Co Pt O O Co Pt O O Co Pt O O Co Pt O O Co Pt O O Co Pt O O Co Pt O O Co Pt O O Co Pt O O Co Pt O O Co Pt O O Co Pt O O Co Pt O O Co Pt O O", "substrate_atoms": 72, "positions_from_the_learned_potential_A": [[-4.72, -4.72, 7.22], [-6.3, -3.15, 7.0], [-6.3, -6.3, 9.36], [-4.72, -4.73, 9.28], [-4.73, -4.73, 11.53], [-3.15, -6.3, 11.53], [-6.3, -6.3, 13.76], [-4.73, -4.73, 13.74], [-4.78, -4.69, 15.96], [-6.29, -6.31, 16.01], [-6.32, -6.38, 18.22], [-4.72, -4.74, 18.21], [-4.72, -1.57, 7.22], [-9.45, -9.45, 7.0], [-6.3, -3.15, 9.36], [-4.72, -1.57, 9.28], [-4.73, -1.58, 11.53], [-3.15, -3.15, 11.53], [-6.3, -3.15, 13.76], [-4.73, -1.58, 13.77], [-4.8, -1.59, 15.99], [-6.3, -3.15, 16.1], [-6.3, -3.15, 18.64], [-4.72, -1.52, 18.32], [-7.87, -4.72, 7.22], [-3.15, -3.15, 7.0], [-3.15, -6.3, 9.36], [-7.88, -4.73, 9.28], [-1.58, -4.73, 11.53], [-6.3, -6.3, 11.53], [-3.15, -6.29, 13.77], [-7.87, -4.72, 13.77], [-7.81, -4.71, 15.99], [-3.15, -6.29, 16.0], [-3.17, -6.24, 18.07], [-7.88, -4.79, 18.32], [-1.57, -1.57, 7.22], [-6.3, -9.45, 7.0], [-3.15, -3.15, 9.36], [-1.57, -1.57, 9.28], [-1.58, -1.58, 11.53], [-6.3, -3.15, 11.53], [-3.15, -3.16, 13.77], [-1.58, -1.58, 13.74], [-1.52, -1.62, 15.96], [-3.15, -3.15, 15.97], [-3.15, -3.15, 18.08], [-1.58, -1.56, 18.21], [-4.72, -7.87, 7.22], [-6.3, -6.3, 7.0], [-3.15, -0.0, 9.36], [-4.72, -7.88, 9.28], [-4.73, -7.88, 11.53], [-0.0, 0.0, 11.53], [-3.15, -0.01, 13.77], [-4.72, -7.88, 13.75], [-4.73, -7.88, 15.92], [-3.15, -0.02, 16.0], [-3.13, -0.06, 18.07], [-4.73, -7.88, 18.2], [-7.87, -7.87, 7.22], [-3.15, -6.3, 7.0], [-6.3, -0.0, 9.36], [-7.88, -7.88, 9.28], [-7.88, -7.88, 11.53], [-3.15, 0.0, 11.53], [-6.3, -0.01, 13.76], [-7.88, -7.88, 13.7], [-7.87, -7.88, 15.87], [-3.16, -9.45, 16.01], [-9.42, -9.37, 18.21], [-7.88, -7.88, 18.05], [-5.51, -0.79, 31.35], [-3.15, -3.15, 31.22], [-5.03, -2.57, 31.4], [-1.27, -3.73, 31.4], [-6.3, -3.15, 30.12], [-2.36, -0.79, 30.08], [-5.87, -4.98, 30.07], [-6.73, -1.32, 30.06], [-5.51, -0.79, 28.66], [-3.15, -3.15, 28.6], [-5.11, -2.65, 28.66], [-7.49, -3.66, 28.66], [-6.3, -3.15, 27.29], [-2.36, -0.79, 27.26], [-5.9, -5.01, 27.28], [-6.7, -1.3, 27.28], [-5.51, -0.79, 25.9], [-3.15, -3.15, 25.9], [-5.11, -2.66, 25.9], [-7.49, -3.65, 25.9], [-6.3, -3.15, 24.53], [-2.35, -0.76, 24.52], [-5.91, -5.03, 24.5], [-6.69, -1.28, 24.5], [-5.48, -0.78, 23.09], [-3.15, -3.15, 23.26], [-5.09, -2.64, 23.18], [-7.51, -3.67, 23.18], [-6.3, -3.15, 21.82], [-2.33, -0.77, 21.74], [-5.92, -5.0, 21.73], [-6.68, -1.31, 21.73], [-5.45, -1.05, 20.23], [-3.15, -3.15, 20.61], [-5.12, -2.86, 20.43], [-1.18, -3.45, 20.43], [-7.09, -5.51, 31.35], [-4.72, -7.88, 31.22], [-6.6, -7.3, 31.4], [-2.84, -8.45, 31.4], [-7.87, -7.88, 30.12], [-3.94, -5.52, 30.08], [-4.29, -0.26, 30.07], [-8.31, -6.05, 30.06], [-7.09, -5.52, 28.66], [-4.73, -7.88, 28.6], [-6.68, -7.37, 28.66], [-9.07, -8.39, 28.66], [-7.87, -7.88, 27.29], [-3.94, -5.52, 27.26], [-4.32, -0.28, 27.28], [-8.28, -6.02, 27.28], [-7.09, -5.52, 25.9], [-4.72, -7.88, 25.9], [-6.68, -7.38, 25.9], [-9.07, -8.37, 25.9], [-7.87, -7.88, 24.47], [-3.95, -5.54, 24.51], [-4.31, -0.27, 24.5], [-8.29, -6.03, 24.5], [-7.12, -5.53, 23.09], [-4.72, -7.88, 23.05], [-6.7, -7.38, 23.03], [-9.04, -8.37, 23.03], [-7.87, -7.88, 21.57], [-3.96, -5.53, 21.74], [-4.26, -0.29, 21.68], [-2.04, -6.02, 21.68], [-7.15, -5.26, 20.23], [-4.72, -7.87, 20.33], [-6.61, -7.1, 20.23], [-9.13, -8.66, 20.23]], "relaxed_positions_A": [[-4.72, -4.72, 7.22], [-6.3, -3.15, 7.0], [-6.3, -6.3, 9.36], [-4.72, -4.73, 9.28], [-4.73, -4.73, 11.53], [-3.15, -6.3, 11.53], [-6.31, -6.31, 13.77], [-4.72, -4.73, 13.75], [-4.78, -4.69, 15.98], [-6.29, -6.3, 16.02], [-6.3, -6.35, 18.25], [-4.72, -4.73, 18.19], [-4.72, -1.57, 7.22], [-9.45, -9.45, 7.0], [-6.3, -3.15, 9.36], [-4.72, -1.57, 9.28], [-4.73, -1.58, 11.53], [-3.15, -3.15, 11.53], [-6.3, -3.15, 13.75], [-4.73, -1.58, 13.76], [-4.77, -1.58, 15.99], [-6.3, -3.15, 16.1], [-6.3, -3.15, 18.69], [-4.71, -1.53, 18.31], [-7.87, -4.72, 7.22], [-3.15, -3.15, 7.0], [-3.15, -6.3, 9.36], [-7.88, -4.73, 9.28], [-1.58, -4.73, 11.53], [-6.3, -6.3, 11.53], [-3.14, -6.3, 13.81], [-7.88, -4.72, 13.76], [-7.83, -4.72, 15.99], [-3.16, -6.29, 16.02], [-3.15, -6.28, 18.1], [-7.89, -4.77, 18.31], [-1.57, -1.57, 7.22], [-6.3, -9.45, 7.0], [-3.15, -3.15, 9.36], [-1.57, -1.57, 9.28], [-1.58, -1.58, 11.53], [-6.3, -3.15, 11.53], [-3.15, -3.15, 13.81], [-1.58, -1.57, 13.75], [-1.52, -1.61, 15.98], [-3.15, -3.15, 15.98], [-3.15, -3.15, 18.1], [-1.58, -1.57, 18.19], [-4.72, -7.87, 7.22], [-6.3, -6.3, 7.0], [-3.15, -0.0, 9.36], [-4.72, -7.88, 9.28], [-4.73, -7.88, 11.53], [0.0, 0.0, 11.53], [-3.16, -0.0, 13.81], [-4.73, -7.88, 13.75], [-4.73, -7.88, 15.94], [-3.15, -0.01, 16.02], [-3.15, -0.03, 18.1], [-4.73, -7.88, 18.23], [-7.87, -7.87, 7.22], [-3.15, -6.3, 7.0], [-6.3, -0.0, 9.36], [-7.88, -7.88, 9.28], [-7.88, -7.88, 11.53], [-3.15, 0.0, 11.53], [-6.3, 0.0, 13.78], [-7.88, -7.88, 13.72], [-7.88, -7.88, 15.93], [-3.16, -9.45, 16.02], [-9.45, -9.41, 18.25], [-7.88, -7.88, 18.08], [-5.52, -0.79, 31.4], [-3.15, -3.15, 31.27], [-5.03, -2.57, 31.45], [-1.27, -3.73, 31.45], [-6.3, -3.15, 30.17], [-2.36, -0.79, 30.13], [-5.87, -4.98, 30.12], [-6.73, -1.32, 30.11], [-5.51, -0.79, 28.72], [-3.15, -3.15, 28.65], [-5.11, -2.65, 28.71], [-7.49, -3.66, 28.71], [-6.3, -3.15, 27.34], [-2.36, -0.79, 27.31], [-5.9, -5.01, 27.33], [-6.7, -1.29, 27.33], [-5.51, -0.79, 25.95], [-3.15, -3.15, 25.95], [-5.11, -2.66, 25.95], [-7.49, -3.65, 25.95], [-6.3, -3.15, 24.57], [-2.35, -0.76, 24.56], [-5.9, -5.02, 24.55], [-6.7, -1.28, 24.55], [-5.48, -0.77, 23.14], [-3.15, -3.15, 23.3], [-5.09, -2.64, 23.22], [-7.51, -3.66, 23.22], [-6.3, -3.15, 21.85], [-2.34, -0.78, 21.82], [-5.92, -5.0, 21.77], [-6.68, -1.3, 21.77], [-5.47, -1.05, 20.26], [-3.15, -3.15, 20.64], [-5.13, -2.85, 20.46], [-1.18, -3.45, 20.46], [-7.09, -5.51, 31.4], [-4.72, -7.88, 31.27], [-6.61, -7.3, 31.45], [-2.84, -8.45, 31.45], [-7.88, -7.88, 30.17], [-3.94, -5.51, 30.13], [-4.29, -0.26, 30.12], [-8.31, -6.05, 30.11], [-7.09, -5.51, 28.72], [-4.73, -7.88, 28.65], [-6.68, -7.37, 28.71], [-9.07, -8.38, 28.71], [-7.88, -7.88, 27.34], [-3.94, -5.51, 27.31], [-4.32, -0.28, 27.33], [-8.28, -6.02, 27.33], [-7.09, -5.51, 25.95], [-4.73, -7.88, 25.95], [-6.69, -7.38, 25.95], [-9.07, -8.37, 25.95], [-7.88, -7.88, 24.52], [-3.95, -5.54, 24.56], [-4.31, -0.27, 24.55], [-8.29, -6.03, 24.55], [-7.12, -5.53, 23.14], [-4.73, -7.88, 23.1], [-6.7, -7.38, 23.09], [-9.05, -8.38, 23.09], [-7.88, -7.88, 21.64], [-3.96, -5.53, 21.82], [-4.27, -0.28, 21.75], [-2.03, -6.02, 21.75], [-7.13, -5.25, 20.26], [-4.73, -7.88, 20.38], [-6.61, -7.1, 20.28], [-9.14, -8.66, 20.28]], "largest_force_eV_per_A": 0.063}, "run_times": ["structure search with the learned potential PET-MAD and D3 (144 atoms): 225 s on 16 vCPUs (AMD EPYC).", "r²SCAN+rVV10 relaxation of a slab in our DFT code, 3 runs (72 to 144 atoms): 80 to 792 s each on 16 vCPUs (AMD EPYC).", "r²SCAN+rVV10 single point of a slab in our DFT code, 3 runs (72 to 144 atoms): 73 to 309 s each on 16 vCPUs (AMD EPYC, Intel Xeon)."]}